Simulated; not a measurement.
{"formula": "K2ReOCl5", "space_group": "Pnma", "property": "surface energy and band edges", "of": {"face": "(1 0 0)", "termination": "half a plane of O2Cl2, with Re at 1.27 Å, 2 Cl at 1.43 Å, 2 K at 1.83 Å, Cl at 2.96 Å, 2 Cl at 3.27 Å, Cl at 3.58 Å, 2 K at 4.70 Å, 2 Cl at 5.10 Å, Re at 5.27 Å and O2Cl2 at 6.51 Å beneath it as cut"}, "method": {"name": "r²SCAN+rVV10 on a slab, with HSE06 for the band edges that are marked so", "program": "dft", "known_error": "In our tests on ten faces, ionisation energies were on average 0.4 eV off in HSE06 and 0.8 in r²SCAN, and up to 1.1 and 1.7 too low (MgO), and seven faces' affinities 0.3 and 0.4 eV off on average, and up to 0.9 and 1.2; the surface energy is untested."}, "notes": ["The band edges are the crystal's own, and leave out the face's states in the gap.", "The cut leaves half of one plane on each side, and a face that ends in a whole plane can have very different values.", "The cut breaks 12.1 K–Cl (3.22 to 3.35 Å) bonds per nm², for the two new faces together.", "The slab is bare and stoichiometric. A learned potential (PET-OMat) chose its cut and starting positions, from which r²SCAN+rVV10 relaxed it, with its middle held. A reconstruction may have been missed.", "The values leave out spin–orbit coupling."], "caution": "The crystal's structure or ground state is in some doubt; see the notes after the results.", "structure": {"cell": {"a": 12.973, "b": 9.917, "c": 6.657}, "sites": [["K", "8d", 0.1397, 0.0012, 0.1753], ["Re", "4c", 0.4042, 0.25, 0.1675], ["O", "4c", 0.0041, 0.25, 0.489], ["Cl", "4c", 0.2506, 0.25, 0.4004], ["Cl", "4c", 0.2739, 0.25, 0.9175], ["Cl", "4c", 0.4992, 0.25, 0.4743], ["Cl", "8d", 0.1087, 0.5107, 0.6871]], "relaxed_in": "r²SCAN+rVV10", "starting_structure": "a calculated one from the Materials Project", "slab": {"atoms": 72, "thickness_A": 25.9, "surface_cell": {"a": 6.66, "b": 9.92, "gamma": 90.0}}}, "values": {"surface_energy_J_per_m2": 0.21, "ionisation_energy_eV": 5.64, "electron_affinity_eV": 4.61, "ionisation_energy_hse06_eV": 6.44, "electron_affinity_hse06_eV": 4.17, "gap_at_face_eV": 0.92, "filled_surface_states_above_valence_top_eV": 0.11, "tensile_surface_stress_averaged_over_directions_N_per_m": 0.1, "outer_atoms_move_out_from_slab_middle_A": {"Cl": -0.08, "O": 0.01}}, "ground_state": {"method": "r²SCAN+rVV10", "program": "dft", "energy_above_hull_meV_per_atom": 28, "magnetic_order": "none"}, "notes_on_the_results": {"notes": ["Another cut of this face gives 0.25 J/m².", "The remaining notes are on the crystal's structure and ground state.", "At its size, the gap in r²SCAN+rVV10 is typically 20 to 40% too narrow, by our tests, and can be under half the real one."]}, "run_times": {"this_property": ["The learned potential PET-OMat, first guess at the structure, which DFT may not use (36 atoms): 10 s on 4 vCPUs (AMD EPYC).", "The learned potential PET-OMat, screening and relaxations of candidate slabs, 4 runs: from 2.0 min (at most 128 atoms, 1 face) to 12 min (at most 128 atoms, 12 faces) on 16 vCPUs (AMD EPYC), summing to 23 min.", "r²SCAN+rVV10 relaxation in a fixed cell, 8 runs (cell with vacuum): from 23 s (36 atoms, 6 k-points, 7 steps) to 2.9 min (108 atoms, 6 k-points, 6 steps) on 16 vCPUs, summing to 12 min.", "r²SCAN+rVV10 single point, 15 runs: from 9 s (36 atoms, 20 k-points) to 99 s (108 atoms, 9 k-points, cell with vacuum) on 16 vCPUs, summing to 10 min.", "r²SCAN+rVV10 single point with band energies, 6 runs: from 13 s (36 atoms, 24 k-points, bands at 1 k-point) to 6.6 min (108 atoms, 4 k-points, bands at 12 k-points, cell with vacuum) on 16 vCPUs, summing to 12 min.", "HSE06 single point (36 atoms, 12 k-points): 15 s on 32 vCPUs (AMD EPYC).", "HSE06 single point, 4 runs (cell with vacuum): from 59 s (36 atoms, 6 k-points) to 3.9 min (72 atoms, 4 k-points) on 16 vCPUs, summing to 8.6 min.", "Together these used 18 vCPU-hours.", "These runs were for 4 cuts of its faces together."]}}